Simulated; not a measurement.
{"formula": "ZnFeSnF6", "space_group": "C2", "property": "band gap and magnetic moments under pressure", "method": {"name": "r²SCAN+U (U = 2.5 eV on Fe), from cells of slightly less and more volume with the shape and atoms relaxed, at 0 K", "program": "dft", "known_error": "In our tests of r²SCAN on nine mostly stiff crystals without moments, the gap's dE/d ln V was on average 1.0 eV from the measured one and its dE/dP 7 meV per GPa, though a soft crystal's error per GPa can be many times that, and those tests say nothing of a magnet's slopes."}, "notes": ["The slopes leave out spin–orbit coupling, which can change them.", "The remaining notes are on the crystal's structure and ground state.", "In our tests on five chlorides and bromides, the gap in r²SCAN with a U was up to 1.5 eV too narrow. We have tested no fluoride, whose gap may be several eV too narrow.", "r²SCAN+U can choose the wrong magnetic order, or give one to a crystal that really has none."], "caution": "Some of these results are doubtful; see the notes after them.", "values": {"gap_slope_with_pressure_meV_per_GPa": -17.2, "gap_slope_with_log_volume_eV": 0.98, "least_direct_gap_slope_with_log_volume_eV": 0.39, "log_moment_slope_with_log_volume": 0.0, "hydrostatic_bulk_modulus_GPa": 57.1}, "structure": {"cell": {"a": 5.347, "b": 9.553, "c": 5.071, "beta": 90.33}, "sites": [["Zn", "2a", 0, 0, 0], ["Fe", "2a", 0, 0.6714, 0], ["Sn", "2b", 0, 0.3464, 0.5], ["F", "4c", 0.1396, 0.8428, 0.7823], ["F", "4c", 0.1766, 0.5092, 0.7669], ["F", "4c", 0.1854, 0.1474, 0.7973]], "relaxed_in": "r²SCAN+U (U = 2.5 eV on Fe)", "starting_structure": "a calculated one from the Alexandria database"}, "ground_state": {"method": "r²SCAN+U", "program": "dft", "energy_above_hull_meV_per_atom": 60, "band_gap_eV": 2.78, "band_gap_with_spin_orbit_eV": 2.76, "magnetic_order": "ferromagnetic", "kind_of_order_is_decided_in_this_method": false}, "notes_on_the_results": {"notes": ["With 2% less and more volume (steps of 0.02 in ln V), and the shape and atoms relaxed, in the same magnetic order, the pressure changes by +1.22 and −1.06 GPa, which is a bulk modulus of 57.1 GPa. Each 1% of volume changes a by 0.16%, b by 0.23% and c by 0.61%, and the angles too.", "The r²SCAN+U gap changes by −21 meV when squeezed and by +18 meV when stretched, so dE/d ln V is 0.98 eV and dE/dP is −17.2 meV per GPa.", "The least direct gap changes by −9 meV when squeezed and by +7 meV when stretched, so its dE/d ln V is 0.39 eV and its dE/dP is −6.9 meV per GPa.", "The integral of the spin density's size, which is 0.45 μB per atom, changes by 0.00% when squeezed and by 0.00% when stretched, so d ln m/d ln V is 0.00. The net moment doesn't change.", "A slope of under 1 eV in the volume is within the method's error, so even its sign is unsure.", "The remaining notes are on the crystal's structure and ground state.", "The magnetic order is undecided, since the lowest states are too close to rank with confidence.", "The gap depends on the order: in r²SCAN+U and on the same k-points, another state, with opposed spins and no net moment, has a gap that is 0.09 eV wider."]}, "run_times": {"this_property": ["r²SCAN+U relaxation in a fixed cell, 9 runs (9 atoms, 300 k-points, spin-polarised): from 16 s (1 step) to 61 s (6 steps) on 16 vCPUs (AMD EPYC), summing to 5.5 min.", "r²SCAN+U single point with band energies, 3 runs (9 atoms, 300 k-points, spin-polarised): from 16 s (bands at 46 k-points) to 19 s (bands at 81 k-points) on 16 vCPUs (AMD EPYC), summing to 52 s.", "Together these used 1.7 vCPU-hours."]}}